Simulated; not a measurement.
{"formula": "La(CO3)(OH)", "space_group": "P2_12_12_1", "property": "lattice thermal conductivity", "of": {"temperature_K": 600}, "method": {"name": "the phonons' Boltzmann equation with three-phonon, four-phonon and isotope scattering, and wave-like tunnelling between branches, on forces from r²SCAN", "program": "The DFT code, phono3py 4.13 and FourPhonon 1.3, with our own scripts for the force constants", "known_error": "In our tests near 300 K, some in PBEsol, crystals that were too anharmonic for this method or had imaginary modes came out at 0.3 to 4 times the measured value."}, "notes": ["The crystal is taken as perfectly ordered, and any mixing of its elements on one kind of site, as in a solid solution, would usually lower the conductivity, and greatly if their masses differ widely.", "An element's sites are numbered in the order in which the structure lists them.", "Wavevectors q are in the reciprocal axes of the conventional cell.", "The remaining notes are on the crystal's structure and ground state.", "The gap in r²SCAN is typically 20 to 30% too narrow, by our tests."], "caution": "Some of these results are doubtful; see the notes after them.", "values": {"conductivity_W_per_m_K": null}, "structure": {"cell": {"a": 5.058, "b": 7.43, "c": 8.552}, "sites": [["La", "4a", -0.0001, 0.1047, 0.3311], ["H", "4a", 0.1351, 0.2529, 0.0246], ["C", "4a", 0.0022, 0.0542, 0.6813], ["O", "4a", -0.0003, 0.2888, 0.0992], ["O", "4a", 0.0006, 0.4571, 0.6953], ["O", "4a", 0.2157, 0.5988, 0.8856], ["O", "4a", 0.225, 0.0997, 0.6196]], "relaxed_in": "r²SCAN", "starting_structure": "a guess, made by putting other elements into another crystal's structure, and relaxing or resizing it with learned potentials"}, "ground_state": {"method": "r²SCAN", "program": "dft", "energy_above_hull_meV_per_atom": 0, "magnetic_order": "none"}, "notes_on_the_results": {"notes": ["The conductivity isn't settled, since the calculation gives its phonons a mean width of 20.2% of their frequencies, counting none as over 100%, which is too wide for the method, whose limit is 8%. That width may be the method's error, since the crystal has stiff bonds, with phonons up to 3628 cm⁻¹, and where such bonds swing, as in a molecular ion, this method can overstate four-phonon scattering. Without four-phonon scattering, whose calculated rates are unsure once they are so high, the mean width would be 5.4%. The fitted force constants give no imaginary phonon.", "The solution itself came to 1.31 W/(m K), as a mean over directions. That and the figures below may be far off, and count as no values. In our tests, crystals that were too anharmonic mostly came out at 0.4 to 0.9 times their measured conductivities, but CuI at 4 times. The force constants were fitted to the forces in 70 randomly displaced supercells, with Born charges found by perturbation theory with r²SCAN.", "By direction, the solution came to 1.63 W/(m K) along a, 1.13 along b and 1.16 along c.", "The heat capacity is 2.91 MJ/(m³ K). In displacements as large as classical thermal motion's, the cubic forces are 20% of the harmonic ones. The strongest bonds set that figure, which says little of a loosely held atom. Over all the modes, most of which carry little heat, the phonons' widths are on average 20.2% of their frequencies, and would be 5.4% without four-phonon scattering. Four-phonon collisions make 31% of the scattering of those that carry the heat.", "Half of the heat is carried by phonons below 50 cm⁻¹, and nine tenths below 145, in a spectrum that reaches 3628 and whose widest gap runs from 1554 to 3592. Half is carried by free paths of over 7.8 nm, in modes that hold 0.42% of the heat capacity. Half is carried by phonons that are faster than 2.6 km/s, and half by those that live longer than 2.3 ps. These medians follow whichever modes still carry the heat, so more scattering can raise them.", "By frequency, in steps of 50 cm⁻¹ from zero, the shares of the heat are 50, 36, 4, 2, 2 and 1%, with 5% above 300. By branch, counted from the lowest at each wavevector, the first 6 carry 22, 28, 26, 4, 4 and 1%, and the other 78 together 15%.", "These are the 8 modes with the largest shares of the heat on this mesh of 225 wavevectors, each with its number of equivalent wavevectors, its frequency, speed and lifetime, and their joint share: branch 3 at q = (1/9, 0, 0), ×2, 46 cm⁻¹, 5.8 km/s, 4.2 ps, 4.4%; branch 3 at q = (0, 1/5, 0), ×2, 45 cm⁻¹, 4.6 km/s, 4.8 ps, 4.2%; branch 3 at q = (1/9, 1/5, 0), ×4, 61 cm⁻¹, 4.9 km/s, 2.4 ps, 3.7%; branch 2 at q = (1/9, 1/5, 1/5), ×8, 44 cm⁻¹, 2.9 km/s, 3.7 ps, 3.5%; branch 1 at q = (0, 1/5, 0), ×2, 23 cm⁻¹, 2.6 km/s, 11 ps, 3.1%; branch 2 at q = (0, 1/5, 0), ×2, 26 cm⁻¹, 2.7 km/s, 10 ps, 3.1%; branch 3 at q = (1/9, 0, 1/5), ×4, 55 cm⁻¹, 5.2 km/s, 1.9 ps, 3.0%; branch 2 at q = (1/9, 1/5, 0), ×4, 38 cm⁻¹, 3.0 km/s, 5.0 ps, 2.8%. The modes nearest Γ also stand for the longer waves that the mesh misses, so their shares, and those of the lowest frequencies, depend on the mesh. The four-phonon rates are sampled at random, so the lifetime and share of a mode that is scattered mostly that way can be far off.", "It would be 29% higher without four-phonon scattering, the same with one isotope of each element, and the same by relaxation times, which treat every collision as resisting the flow. Tunnelling between modes gives 55% of it, or 0.72 W/(m K), which is left out of the shares of the heat above. Our own correction for the longest sound waves, which phono3py's mesh samples poorly, gives 9% of the conductivity. In grains of 100 nm, whose walls scatter every phonon, it is 1.24 W/(m K), or 95% as much. That includes 0.72 W/(m K) of tunnelling, which was calculated again with the walls' scattering added to the modes' widths. Of the heat in those grains, tunnelling aside, half is carried below 55 cm⁻¹ and nine tenths below 182, and the lowest three branches carry 73%. With tunnelling, the conductivity within such a grain is 1.56 W/(m K) along a, 1.05 along b and 1.12 along c. Tunnelling isn't calculated again for the mean values without four-phonon scattering and with one isotope of each element, but is held at 0.72 W/(m K).", "By the fitted force constants, the lowest optical mode at Γ is 67 cm⁻¹, moving the atoms mostly along b, with 69% of its kinetic energy on La and 26% on O (17% on O2); and the lowest mode of the waves that double the cell, at q = (0, 0, 1/2), is 46 cm⁻¹, moving the atoms mostly along a, with 67% of its kinetic energy on La and 28% on O. A mode can be low because its atoms are heavy, so these shares needn't show which atom is held most loosely.", "At 600 K its phonons are strongly damped. Heat then also shifts their frequencies, which is left out, and can change the value by a third or more. The widths and the four-phonon share may be too high, and the conductivity too low, since the crystal has stiff bonds, with phonons up to 3628 cm⁻¹, and where such bonds swing, as in a molecular ion, this method can overstate four-phonon scattering. Hydrogen's zero-point motion is large, and its effect on the force constants is left out. In our test, r²SCAN gave LiH 1.5 times its measured conductivity, and NaH 3 times a pressed pellet's.", "A separate calculation of its harmonic spectrum, by frozen waves, found no imaginary mode at its own wavevectors."]}, "run_times": {"this_property": ["Drawing of randomly displaced supercells: 4 s on 4 vCPUs (Intel Xeon).", "r²SCAN single point, 74 runs: from 8 s (84 atoms, 4 k-points) to 39 s (84 atoms, 2×2×2 k-mesh) on 16 vCPUs (Intel Xeon), summing to 24 min.", "r²SCAN DFPT permittivity and Born charges with their ground state (28 atoms, 45 k-points, further k-points of its own for the field's response): 37 s on 16 vCPUs (Intel Xeon).", "phono3py and FourPhonon, phonon Boltzmann transport with three-phonon scattering and randomly sampled four-phonon processes, after a fit of force constants to given forces (28 atoms, 225 three-phonon q-points): 7.1 min on 16 vCPUs (Intel Xeon).", "Together these used 8.3 vCPU-hours."]}}